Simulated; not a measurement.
{"formula": "K2Ru(SO4)2·6H2O", "space_group": "P2_1/c", "property": "vacancy", "of": {"defect": "S vacancy", "charge": 0}, "method": {"name": "r²SCAN supercell, relaxed in a fixed cell", "program": "dft", "known_error": "In 25 pure metals the vacancy's energy was 0.3 eV from the measured one on average and up to 1.1 eV off, and five vacancies other than O's in compounds with a gap were 0.2 to 1.1 eV too low; no alloy or metallic compound was checked, and of magnetic compounds only two oxides, whose O vacancies were 0.3 and 0.9 eV too high."}, "notes": ["Only the neutral defect was calculated, though in a crystal with a gap a charged one may cost less.", "The remaining notes are on the crystal's structure and ground state.", "The gap in r²SCAN is typically 20 to 30% too narrow, by our tests."], "values": {"formation_energy_with_its_atom_put_in_its_element_eV": null, "element_as": null, "change_of_net_moment_muB": null}, "structure": {"cell": {"a": 6.142, "b": 12.257, "c": 8.863, "beta": 104.89}, "sites": [["K", "4e", 0.3531, 0.155, 0.6422], ["Ru", "2a", 0, 0, 0], ["H", "4e", 0.0026, 0.1918, 0.8623], ["H", "4e", 0.0683, 0.6028, 0.7692], ["H", "4e", 0.0951, 0.1222, 0.2569], ["H", "4e", 0.3237, 0.0871, 0.2209], ["H", "4e", 0.3314, 0.6478, 0.5283], ["H", "4e", 0.3514, 0.559, 0.4067], ["S", "4e", 0.2714, 0.6318, 0.0843], ["O", "4e", 0.041, 0.1186, 0.832], ["O", "4e", 0.0486, 0.6705, 0.1004], ["O", "4e", 0.1706, 0.1136, 0.1728], ["O", "4e", 0.2441, 0.57, 0.9375], ["O", "4e", 0.3173, 0.5688, 0.508], ["O", "4e", 0.379, 0.5599, 0.2173], ["O", "4e", 0.4217, 0.727, 0.085]], "relaxed_in": "r²SCAN", "starting_structure": "a calculated one from the Materials Project"}, "ground_state": {"method": "r²SCAN", "program": "dft", "energy_above_hull_meV_per_atom": 27, "magnetic_order": "none"}, "notes_on_the_results": {"notes": ["Its energy isn't settled. Of the 74 atoms over 5.0 Å away, it moves 1 by more than the 0.5 Å that is allowed. The largest such move is H's 0.99 Å, so the supercell may be too small for it, or the crystal unstable. The electrons or holes that it frees crowd the bands of so small a supercell, which can make its energy far too high. In a supercell of 124 atoms that repeats every 9.4 Å, the calculation gave 3.27 eV for the vacancy, against orthorhombic S₈ (space group Fddd). That is after 2.12 eV was taken off, by an estimate, for electrons or holes that crowd the bands. A lone vacancy's energy in this crystal may be very different, so nothing here counts as a value. A learned potential (PET-OMat) gave DFT its first guess. Ten further starting structures for DFT had a new bond or two between the vacancy's anions, or one anion moved into the empty site. Those gave no clearly lower form."]}, "run_times": {"this_property": ["The learned potential PET-OMat, relaxations of a supercell with a vacancy (123 atoms, 1 defect position): 6.4 min on 16 vCPUs (AMD EPYC).", "r²SCAN relaxation in a fixed cell, 23 runs (6 k-points): from 43 s (124 atoms, 11 steps) to 12 min (123 atoms, spin-polarised, 24 steps) on 16 vCPUs, summing to 54 min.", "r²SCAN single point, 25 runs: from 8 s (62 atoms, 12 k-points) to 2.0 min (123 atoms, 16 k-points, spin-polarised) on 16 vCPUs, summing to 18 min.", "Together these used 21 vCPU-hours.", "Its runs, timed or not, include those on the perfect crystal, but not any shared ones behind its element's energy."]}}